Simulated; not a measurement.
{"material": "amorphous SiO₂/largely crystalline HfO₂ with an oxide layer of Bi, at 10.9×10¹⁴ cations/cm²", "family": "thinner and thicker dipole layers between amorphous silica and largely crystalline hafnia", "design": {"dopant": "Bi", "codopant": null, "share": 50, "cations": 12}, "added_cations_1e14_per_cm2": {"Bi": 10.88}, "method": "Learned potentials made this structure. NEP89 quenched the two films, and PET-MAD relaxed them, and then, with every mass set to 25 u, melted the middle of the stack at 5000 K, held it at 3200 K for 4.5 ps, cooled it to 1400 K in 9 ps and then to 100 K, and relaxed it. r²SCAN at 500 eV (PAW, Γ point, dipole correction) then relaxed it for up to 12 steps, towards 0.12 eV/Å. Atoms tagged 0 stayed where the potentials put them, and those tagged 2 moved as one body. The undoped stacks' and crystalline oxides' values were calculated beforehand in the DFT code, with the same PAW files. A threshold shift is the vacuum step of a blank, which is the same stack with a layer of HfO₂, less this stack's. The blank's layer has as many cations as this one. What HSE06 adds to the blank is taken from a blank with eight. No cell was tested for whether bonds still join the silica to the hafnia.", "check_against_measurements": "At this dose the method failed its check. With La, Al and Y, mean shifts from the blank were 0.37 V off, where predicting no shift gives 0.29, though the three came out in the measured order. From the stack with no layer, which wasn't the check's zero, they were 0.20 V off. The measured values were interpolated or scaled from other doses, and the other elements and quantities are unchecked at this one. No measured shift was compared for Bi.", "limits": "There is no silicon channel, gate metal or fixed charge, and the layer was put at the interface by hand. The potentials have no explicit long-range electrostatics. PET-MAD's energies favour large dipoles more than r²SCAN's do, so it probably exaggerates differences between layers. The slab's free faces can set its gap. The melt's height is fixed by an assumed volume for each oxide, which the added thickness mostly repeats.", "note": "This is one small glass. Its step scatters from glass to glass by 0.6 to 1.2 V, depending on the layer, so only the mean of many is a prediction. A state's shares are as the DFT code divides it among the atoms, and another division would give other shares.", "zero_of_the_shifts": "The blank only adds HfO₂ to HfO₂, which should shift nothing, yet its vacuum step lies 0.41 ± 0.05 V from that of the stack with no layer, for an unknown cause. So the zero of these shifts is unsure by about that much, and those from the blank were mostly more negative than the measured ones.", "threshold_shift_of_all_cells_V": {"mean": -0.987, "standard_error": 0.062, "cells": 127, "mean_from_the_stack_with_no_layer": -0.577}, "r2SCAN": {"vacuum_step_hafnia_less_silica_eV": 0.376, "slab_gap_eV": 2.726, "highest_filled_state_shares": {"O": 0.95, "Si": 0.0, "Hf": 0.04, "Bi": 0.0}, "lowest_empty_state_shares": {"O": 0.44, "Si": 0.02, "Hf": 0.03, "Bi": 0.52}, "threshold_shift_V": -1.784, "largest_force_left_eV_per_angstrom": 0.522, "dopants": {"Bi": {"effective_coordination_number": 3.62, "oxygen_bond_angstrom": 2.199, "share_of_its_oxygens_on_Si": 0.34, "share_of_its_oxygens_on_Hf": 0.57}}, "Si_O_Si_bridges": 42, "oxygens_on_one_Si": 12, "O_O_bonds": 0}, "structure_from_the_learned_potentials": {"cell_angstrom": [10.5, 10.5, 31.0], "elements": "O O Si O O O O O O O Si O O O Si Si O O Si Si O O Si Si O O Si O Si Si O Si Si Si Si Si O Si Si O Si O Si O O O O O Si O O O O O O Si O O O O O O O Si O O Si O O O O O Hf O O Hf O O O O O Hf Hf Hf O Hf O O O O Hf O O O Hf O O Hf Hf O O O O O O O Hf O O O Hf Hf Hf O O O O O O O O Hf O O O Hf Hf Hf O Hf O Hf O O Hf O O O O Hf Hf Hf O O O O O O Bi Bi O O O O Bi O O O O O O Bi O Bi O Bi O Bi Bi O Bi Bi Bi Bi", "tags": "010111010010110100001001011111000111000000000101000011110111110111111000211212212211112222212211112211211212211121122121221121121222211211221221111111111111111111111111111111", "positions_angstrom": [[8.918, 8.432, 8.221], [1.393, 3.931, 12.352], [9.775, 1.052, 6.987], [7.016, 9.553, 9.668], [9.522, 8.892, 10.652], [5.79, 0.729, 11.163], [4.837, 8.443, 7.819], [7.419, 9.697, 14.758], [6.283, 1.078, 8.435], [0.777, 1.049, 6.4], [6.089, 6.858, 11.003], [5.702, 6.305, 5.39], [0.501, 0.52, 10.982], [4.97, 6.66, 9.823], [7.134, 6.383, 6.263], [0.258, 9.532, 11.58], [3.78, 4.45, 5.135], [2.109, 9.531, 5.275], [1.842, 8.138, 6.116], [5.511, 2.351, 7.789], [7.804, 1.441, 13.376], [2.535, 3.349, 7.089], [4.111, 5.93, 5.786], [9.073, 3.818, 10.339], [6.579, 3.515, 7.566], [7.686, 1.48, 16.012], [0.443, 1.541, 9.74], [2.204, 4.913, 14.648], [7.013, 0.784, 14.691], [8.269, 8.54, 9.669], [4.159, 5.885, 7.41], [8.142, 3.76, 7.288], [2.794, 3.078, 8.658], [5.328, 4.612, 12.726], [2.718, 3.686, 11.476], [8.968, 5.432, 12.886], [8.94, 2.442, 6.688], [2.239, 0.499, 5.973], [9.228, 8.556, 6.63], [8.087, 7.658, 5.861], [5.133, 6.892, 8.253], [8.111, 5.044, 6.263], [3.501, 2.99, 5.824], [4.367, 2.756, 8.858], [4.866, 2.257, 6.315], [3.431, 8.003, 14.196], [2.849, 6.98, 5.467], [7.976, 2.857, 11.08], [3.508, 9.333, 8.148], [3.264, 0.193, 7.254], [6.653, 6.576, 7.805], [2.259, 8.384, 7.685], [5.354, 7.876, 12.036], [2.498, 4.114, 9.9], [1.678, 8.781, 11.557], [0.952, 4.202, 13.903], [0.204, 7.961, 6.173], [3.237, 2.191, 11.715], [10.435, 2.967, 10.277], [6.674, 6.167, 16.879], [7.544, 7.257, 10.395], [10.359, 5.434, 13.745], [8.663, 4.085, 8.799], [5.779, 0.1, 9.671], [4.201, 10.004, 9.523], [3.852, 4.718, 12.062], [7.488, 2.838, 12.618], [1.886, 1.782, 9.06], [9.266, 5.141, 11.286], [9.102, 10.183, 6.378], [2.8, 1.732, 5.042], [9.939, 0.973, 8.607], [10.359, 8.042, 25.531], [6.862, 9.66, 20.181], [8.648, 5.324, 22.302], [6.858, 2.794, 25.534], [2.266, 0.672, 18.372], [1.612, 4.088, 25.905], [3.359, 1.319, 24.144], [5.611, 2.865, 21.824], [10.357, 9.294, 23.948], [3.359, 2.793, 25.532], [1.577, 0.449, 20.244], [9.22, 6.204, 20.517], [1.733, 8.53, 17.384], [4.281, 3.07, 20.296], [8.609, 1.648, 25.958], [3.359, 6.57, 24.146], [6.86, 6.569, 24.145], [8.607, 9.337, 25.906], [8.609, 5.457, 24.433], [8.608, 7.341, 18.69], [10.36, 6.572, 24.142], [1.608, 1.646, 25.956], [1.92, 5.395, 19.411], [5.166, 1.291, 19.794], [1.267, 0.049, 22.328], [0.516, 8.714, 21.975], [3.359, 8.043, 25.533], [5.108, 1.647, 25.957], [5.074, 5.565, 22.386], [0.162, 9.477, 20.075], [10.358, 1.32, 24.145], [1.626, 5.391, 17.296], [0.484, 6.886, 19.566], [5.109, 6.897, 25.958], [9.229, 2.953, 19.546], [6.858, 9.292, 23.949], [10.358, 4.044, 23.951], [8.233, 6.808, 13.31], [6.793, 4.571, 21.757], [7.212, 8.685, 21.909], [6.86, 8.042, 25.532], [1.655, 7.097, 22.24], [0.211, 4.486, 20.386], [5.104, 4.088, 25.906], [8.605, 4.089, 25.908], [0.165, 1.896, 20.448], [6.859, 1.32, 24.146], [7.134, 6.642, 20.843], [8.611, 6.896, 25.958], [5.109, 0.207, 24.433], [2.773, 9.318, 20.695], [3.47, 6.645, 19.769], [3.358, 4.043, 23.948], [4.63, 9.848, 20.473], [6.907, 1.3, 21.273], [1.607, 0.207, 24.43], [3.937, 6.329, 16.508], [5.108, 5.457, 24.433], [5.108, 9.337, 25.906], [8.607, 0.208, 24.433], [6.858, 4.042, 23.95], [5.438, 0.112, 22.223], [3.593, 6.798, 21.763], [1.607, 9.338, 25.904], [5.713, 4.565, 19.879], [8.233, 0.031, 22.265], [3.359, 9.292, 23.948], [10.359, 2.793, 25.534], [10.31, 8.455, 18.298], [1.608, 5.458, 24.433], [1.607, 6.897, 25.958], [10.024, 7.37, 16.523], [5.869, 3.084, 12.708], [0.375, 2.952, 14.705], [5.133, 8.12, 21.515], [5.272, 5.2, 14.212], [3.127, 7.355, 12.292], [3.312, 4.282, 16.499], [9.792, 2.848, 17.613], [8.096, 2.972, 21.303], [5.419, 0.967, 14.456], [2.785, 1.932, 21.022], [7.303, 10.415, 18.072], [2.784, 4.643, 21.187], [8.162, 4.097, 13.409], [6.308, 5.421, 11.711], [3.221, 3.898, 18.688], [7.831, 1.478, 19.32], [9.138, 7.956, 21.717], [9.937, 1.501, 16.106], [9.362, 10.135, 17.674], [8.05, 8.905, 12.886], [4.711, 9.229, 18.478], [3.307, 9.935, 17.134], [10.086, 9.494, 13.065], [4.28, 0.626, 12.588], [1.204, 3.183, 21.942], [8.427, 4.814, 19.196], [5.775, 6.551, 19.094], [5.446, 7.034, 15.218], [1.544, 7.007, 15.76], [8.712, 5.699, 17.134]]}, "structure_after_r2SCAN": {"cell_angstrom": [10.5, 10.5, 31.0], "elements": "O O Si O O O O O O O Si O O O Si Si O O Si Si O O Si Si O O Si O Si Si O Si Si Si Si Si O Si Si O Si O Si O O O O O Si O O O O O O Si O O O O O O O Si O O Si O O O O O Hf O O Hf O O O O O Hf Hf Hf O Hf O O O O Hf O O O Hf O O Hf Hf O O O O O O O Hf O O O Hf Hf Hf O O O O O O O O Hf O O O Hf Hf Hf O Hf O Hf O O Hf O O O O Hf Hf Hf O O O O O O Bi Bi O O O O Bi O O O O O O Bi O Bi O Bi O Bi Bi O Bi Bi Bi Bi", "tags": "010111010010110100001001011111000111000000000101000011110111110111111000211212212211112222212211112211211212211121122121221121121222211211221221111111111111111111111111111111", "positions_angstrom": [[8.918, 8.432, 8.221], [1.402, 4.268, 12.266], [9.775, 1.052, 6.987], [6.948, 9.536, 9.632], [9.403, 9.009, 10.65], [5.723, 0.772, 11.132], [4.837, 8.443, 7.819], [7.404, 9.889, 14.804], [6.283, 1.078, 8.435], [0.777, 1.049, 6.4], [6.104, 6.906, 11.0], [5.702, 6.305, 5.39], [0.514, 0.524, 10.988], [4.981, 6.672, 9.82], [7.134, 6.383, 6.263], [0.222, 9.516, 11.518], [3.78, 4.45, 5.135], [2.109, 9.531, 5.275], [1.842, 8.138, 6.116], [5.511, 2.351, 7.789], [7.71, 1.496, 13.278], [2.535, 3.349, 7.089], [4.111, 5.93, 5.786], [9.03, 3.853, 10.351], [6.579, 3.515, 7.566], [7.191, 1.885, 15.793], [0.422, 1.557, 9.761], [2.271, 5.965, 14.093], [6.806, 0.902, 14.552], [8.219, 8.556, 9.647], [4.159, 5.885, 7.41], [8.142, 3.76, 7.288], [2.794, 3.078, 8.658], [5.296, 4.771, 12.765], [2.707, 3.799, 11.432], [8.892, 5.542, 12.839], [8.94, 2.442, 6.688], [2.239, 0.499, 5.973], [9.228, 8.556, 6.63], [8.087, 7.658, 5.861], [5.133, 6.892, 8.253], [8.111, 5.044, 6.263], [3.501, 2.99, 5.824], [4.367, 2.756, 8.858], [4.866, 2.257, 6.315], [3.377, 8.669, 13.825], [2.849, 6.98, 5.467], [7.862, 2.965, 11.066], [3.508, 9.333, 8.148], [3.264, 0.193, 7.254], [6.653, 6.576, 7.805], [2.259, 8.384, 7.685], [5.434, 7.964, 12.004], [2.485, 4.166, 9.834], [1.548, 8.654, 11.318], [1.139, 4.833, 13.763], [0.204, 7.961, 6.173], [3.085, 2.284, 11.736], [10.372, 2.955, 10.342], [6.49, 7.085, 16.701], [7.554, 7.247, 10.34], [10.268, 5.72, 13.653], [8.663, 4.085, 8.799], [5.749, 0.114, 9.67], [4.162, 10.011, 9.521], [3.892, 4.778, 11.971], [7.416, 2.946, 12.615], [1.857, 1.808, 9.066], [9.213, 5.199, 11.256], [9.102, 10.183, 6.378], [2.8, 1.732, 5.042], [9.939, 0.973, 8.607], [10.12, 9.168, 25.228], [6.589, 10.729, 19.994], [8.406, 6.425, 21.975], [6.62, 3.921, 25.231], [2.04, 1.716, 17.999], [1.373, 5.214, 25.603], [3.12, 2.445, 23.841], [5.388, 3.947, 21.586], [10.118, 10.42, 23.645], [3.12, 3.919, 25.229], [1.327, 1.556, 19.882], [8.974, 7.319, 20.207], [1.694, 9.507, 17.071], [4.026, 4.135, 20.114], [8.37, 2.775, 25.655], [3.12, 7.696, 23.843], [6.621, 7.695, 23.843], [8.368, 10.464, 25.603], [8.37, 6.583, 24.13], [8.454, 8.57, 18.349], [10.121, 7.698, 23.839], [1.369, 2.773, 25.653], [1.668, 6.422, 19.135], [4.917, 2.409, 19.552], [1.006, 1.18, 21.98], [0.222, 9.864, 21.686], [3.12, 9.169, 25.23], [4.87, 2.773, 25.654], [4.825, 6.667, 22.071], [-0.087, 10.564, 19.747], [10.119, 2.447, 23.842], [1.322, 6.311, 16.976], [0.279, 7.942, 19.22], [4.871, 8.023, 25.655], [8.9, 4.011, 19.168], [6.619, 10.419, 23.646], [10.119, 5.17, 23.648], [8.105, 6.898, 13.262], [6.542, 5.665, 21.473], [6.944, 9.73, 21.666], [6.621, 9.168, 25.23], [1.393, 8.277, 21.927], [-0.077, 5.557, 20.053], [4.866, 5.214, 25.603], [8.366, 5.215, 25.605], [-0.108, 2.993, 19.975], [6.62, 2.446, 23.843], [6.887, 7.723, 20.488], [8.372, 8.023, 25.655], [4.87, 1.333, 24.13], [2.547, 10.454, 20.283], [3.212, 7.685, 19.496], [3.12, 5.169, 23.645], [4.409, 10.954, 20.186], [6.675, 2.358, 20.984], [1.369, 1.334, 24.128], [3.762, 7.049, 16.292], [4.87, 6.584, 24.13], [4.869, 10.463, 25.603], [8.368, 1.334, 24.13], [6.62, 5.168, 23.647], [5.176, 1.227, 21.943], [3.329, 7.912, 21.491], [1.368, 10.464, 25.601], [5.465, 5.606, 19.585], [8.004, 1.12, 21.975], [3.12, 10.418, 23.646], [10.12, 3.919, 25.231], [10.25, 9.518, 17.964], [1.369, 6.584, 24.13], [1.369, 8.023, 25.655], [9.934, 8.444, 16.196], [5.846, 3.253, 12.875], [1.083, 3.772, 14.957], [4.857, 9.216, 21.249], [5.162, 5.516, 14.169], [3.029, 7.387, 12.27], [2.933, 5.01, 16.303], [9.249, 3.897, 17.159], [7.824, 4.074, 20.908], [5.229, 0.819, 14.176], [2.472, 3.029, 20.722], [7.229, 11.159, 17.882], [2.446, 5.728, 20.947], [8.239, 4.129, 13.413], [6.33, 5.476, 11.721], [2.953, 4.902, 18.462], [7.623, 2.401, 18.998], [8.874, 9.05, 21.418], [9.556, 2.46, 15.787], [9.413, 11.272, 17.246], [8.046, 9.035, 12.932], [4.6, 10.445, 18.129], [3.151, 11.035, 16.775], [10.143, 9.459, 13.042], [4.052, 0.511, 12.395], [0.838, 4.241, 21.618], [8.216, 5.95, 18.838], [5.482, 7.553, 18.757], [5.285, 7.536, 14.929], [1.439, 7.97, 15.507], [8.569, 6.773, 16.832]]}, "run_times": ["melt and quench of 2 cells with the learned potential PET-MAD, 64 runs (174 atoms): 2,103 to 5,799 s each on 4 vCPUs (AMD EPYC, Intel Xeon).", "r²SCAN relaxation, 127 runs (174 atoms): 125 to 728 s each on 16 vCPUs (AMD EPYC, Intel Xeon).", "HSE06 single point, 4 runs (174 atoms): 515 to 901 s each on 16 vCPUs (AMD EPYC)."]}